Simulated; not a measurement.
{"formula": "Pt3AuAs8", "space_group": "R-3", "property": "electric field gradients and quadrupole couplings", "method": {"name": "r²SCAN", "program": "dft", "known_error": "In our tests on 74 crystals, 83 quadrupole couplings of various elements lay typically 10% from the measured ones, and within 25% four times in five, though small ones can be far off."}, "notes": ["Spin–orbit coupling is left out, which can move the gradients at and beside Pt and Au. In our tests it moved some heavy elements' by next to nothing, and Bi's in Bi₂Se₃ by over half."], "caution": "Some of these results are doubtful; see the notes after them.", "values": {"sites": null}, "structure": {"cell": {"a": 8.565, "c": 10.566}, "sites": [["Pt", "9d", 0.5, 0, 0.5], ["Au", "3b", 0, 0, 0.5], ["As", "6c", 0, 0, 0.1154], ["As", "18f", 0.0112, 0.2611, 0.3694]], "relaxed_in": "r²SCAN", "starting_structure": "a guess, made by putting other elements into a structure that a learned potential had relaxed, and scaling its cell"}, "ground_state": {"method": "r²SCAN", "program": "dft", "energy_above_hull_meV_per_atom": 32, "magnetic_order": "none"}, "notes_on_the_results": {"notes": ["The gradients are for atoms at rest. Vzz is the tensor's principal value of largest size, in 10²¹ V/m², and η its asymmetry. C_Q is the size of eQVzz/h, for ¹⁹⁷Au, which has spin 3/2 and Q = +547 mb (Stone, IAEA, INDC(NDS)-0833, 2021). A site's number counts its element's sites in the structure's order. None is given as a value, since a gradient at Au didn't settle.", "The gradient at Au didn't settle, since its Vzz of about −0.32 changes by 0.16 on a coarser mesh of k-points.", "Vzz at other sites: Pt −3.33 (with η = 0.95, so of unsure sign), As1 +6.81, As2 −4.93. Vzz at Pt is unsure, since it's what is left of large parts that cancel, on which our codes have disagreed.", "At another element's site that isn't called unsure, a coarser mesh of k-points may change the gradient by up to a quarter, or by 0.04 × 10²¹ V/m² where it is small."]}, "run_times": {"this_property": ["r²SCAN single point with electric field gradients, 2 runs (12 atoms, 800 eV cutoff): 25 s (864 k-points) and 35 s (432 k-points) on 16 vCPUs."]}}